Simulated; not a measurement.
{"formula": "La2PdPt3Al2", "space_group": "P3m1", "property": "relaxed structure and formation energy", "method": {"name": "r²SCAN", "program": "our DFT code", "known_error": "On alloys and other crystals with few anions or none in our tests, it missed measured formation enthalpies by 0.05 eV per atom and volumes by 1.5% on average. Its competing phases and elements may have used any of our builds. Put on one zero, their energies agreed within 0.13 meV per atom in nine of ten, but about one magnetic run in fifty ended in another state."}, "notes": ["A learned potential took the relaxation's first steps, and DFT finished it. No distortion of lower symmetry was looked for, except any that an order of spins or orbitals brings, so the crystal may be unstable against one.", "The values with spin–orbit coupling rest on a further run, with no atom moved. All the others leave it out. In our tests on six compounds, our DFT code and VASP differed by 0.01 eV per atom on average in the coupling's effect on the formation energy.", "The hull is built from a list of measured and predicted phases of these elements, in the same method. Most of those were relaxed by a learned potential and then loosely by DFT, which in a few left the potential's cell as it was.", "In our tests the cohesive energies of 22 transition metals missed by 0.4 eV per atom on average, and a compound carries its elements' errors in proportion.", "The states at the Fermi level are averaged over about 0.1 eV.", "A label such as La1 counts that element's sites, in the structure's order.", "The formation energy is relative to double hcp La, fcc Pd (ferromagnetic in r²SCAN, unlike the real metal; the moments lower that metal by about 10 meV per Pd atom), fcc Pt and fcc Al.", "Our list of phases has no other structure of this formula, so none was compared."], "structure": {"cell": {"a": 4.367, "c": 10.074}, "sites": [["La", "1a", 0, 0, 0], ["La", "1b", "1/3", "2/3", 0.4954], ["Pd", "1a", 0, 0, 0.6808], ["Pt", "1a", 0, 0, 0.3188], ["Pt", "1b", "1/3", "2/3", 0.1844], ["Pt", "1b", "1/3", "2/3", 0.8074], ["Al", "1c", "2/3", "1/3", 0.2486], ["Al", "1c", "2/3", "1/3", 0.755]], "relaxed_in": "r²SCAN", "before_relaxation": {"source": "a calculated one from the Open Quantum Materials Database", "space_group": "P3m1", "cell": {"a": 4.401, "c": 9.973}, "sites": [["La", "1a", 0, 0, 0], ["La", "1b", "1/3", "2/3", 0.4962], ["Pd", "1a", 0, 0, 0.6774], ["Pt", "1a", 0, 0, 0.3212], ["Pt", "1b", "1/3", "2/3", 0.1821], ["Pt", "1b", "1/3", "2/3", 0.8106], ["Al", "1c", "2/3", "1/3", 0.249], ["Al", "1c", "2/3", "1/3", 0.7555]]}}, "values": {"formation_energy_eV_per_atom": -1.134, "energy_above_hull_meV_per_atom": 52, "cohesive_energy_eV_per_atom": 5.66, "band_gap_eV": 0.0, "states_at_fermi_level_per_eV_per_atom": 0.46, "unenhanced_sommerfeld_coefficient_mJ_per_K2_per_mol_of_atoms": 1.08, "density_g_per_cm3": 10.21, "volume_Å3_per_atom": 20.8, "magnetic_order": "none", "formation_energy_with_spin_orbit_eV_per_atom": -1.112, "band_gap_with_spin_orbit_eV": 0.0, "states_at_fermi_level_with_spin_orbit_per_eV_per_atom": 0.46, "dimensions_of_bonding": 3, "is_polar": true, "nearest_neighbours_Å": {"Pt–Al": 2.58, "Pd–Al": 2.63, "La–Pt": 3.09}, "neighbours": {"La1": "7 Pt (3 at 3.13, 3 at 3.18 and 1 at 3.21 Å), 1 Pd at 3.22 Å and 6 Al (3 at 3.53 and 3 at 3.55 Å)", "La2": "5 Pt (3 at 3.09, 1 at 3.13 and 1 at 3.14 Å), 3 Pd at 3.14 Å and 6 Al (3 at 3.54 and 3 at 3.63 Å)", "Pd": "3 Al at 2.63 Å, 3 Pt at 2.83 Å and 4 La (3 at 3.14 and 1 at 3.22 Å)", "Pt1 and Pt2": "3 Al at 2.60 to 2.62 Å, 3 Pt at 2.86 Å and 4 La at 3.09 to 3.21 Å", "Pt3": "3 Al at 2.58 Å, 3 Pd at 2.83 Å and 4 La (1 at 3.14 and 3 at 3.18 Å)", "Al1": "6 Pt (3 at 2.60 and 3 at 2.62 Å) and 6 La (3 at 3.54 and 3 at 3.55 Å) [distorted icosahedron]", "Al2": "3 Pt at 2.58 Å, 3 Pd at 2.63 Å and 6 La (3 at 3.53 and 3 at 3.63 Å) [distorted icosahedron]"}, "lowest_mixture_of_other_formulas": [{"formula": "LaPdPt2Al2", "space_group": "P-3m1", "share_of_atoms": 0.75, "formation_energy_eV_per_atom": -1.157, "structure_is_from": "Alexandria"}, {"formula": "LaPt", "space_group": "Cmcm", "share_of_atoms": 0.25, "formation_energy_eV_per_atom": -1.273, "structure_is_from": "the Materials Project"}], "energy_above_that_mixture_meV_per_atom": 52}, "notes_on_the_results": {"notes": ["No lower state came from starting with parallel or opposed spins."]}, "run_times": {"relaxation_and_ground_state": ["The learned potential PET-MAD, first guess at the structure, which DFT may not use (8 atoms): 11 s on 4 vCPUs (AMD EPYC).", "Our DFT code, r²SCAN single point, 8 runs (8 atoms): from 7 s (243 k-points, light settings) to 18 s (243 k-points, spin-polarised, light settings) on 4 vCPUs (AMD EPYC), summing to 2.0 min.", "Our DFT code, r²SCAN single point, 4 runs (16 atoms, 128 k-points, spin-polarised, light settings): 8 to 26 s each on 16 vCPUs (AMD EPYC), summing to 64 s.", "Our DFT code, r²SCAN relaxation (8 atoms, 243 k-points, 5 steps): 23 s on 4 vCPUs (AMD EPYC).", "Our DFT code, r²SCAN single point with band energies (8 atoms, 324 k-points, bands at 191 k-points): 17 s on 16 vCPUs (AMD EPYC).", "Our DFT code, r²SCAN single point with density of states (8 atoms, 144 k-points, 1,152-point k-mesh for the density of states): 15 s on 4 vCPUs (AMD EPYC).", "Our DFT code, r²SCAN+SOC single point with density of states (8 atoms, 144 k-points, 1,152-point k-mesh for the density of states): 22 s on 16 vCPUs (AMD EPYC).", "Together these used 39 vCPU-minutes."]}}